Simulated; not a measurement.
{"formula": "RbYO2", "space_group": "R-3m", "property": "surface energy and band edges", "of": {"face": "(1 0 -1 1)", "termination": "half a plane of Rb, with O at 0.67 Å beneath it as cut"}, "method": {"name": "r²SCAN on a slab, with HSE06 for the band edges that are marked so", "program": "dft", "known_error": "In our tests on ten faces, ionisation energies were on average 0.4 eV off in HSE06 and 0.8 in r²SCAN, and up to 1.1 and 1.7 too low (MgO), and seven faces' affinities 0.3 and 0.4 eV off on average, and up to 0.9 and 1.2; the surface energy is untested."}, "notes": ["The band edges are the crystal's own, and leave out the face's states in the gap.", "The cut leaves half of one plane on each side, and a face that ends in a whole plane can have very different values.", "The cut breaks 13.1 Rb–O (2.91 Å) and 8.7 Y–O (2.31 Å) bonds per nm², for the two new faces together.", "The slab is bare and stoichiometric. A learned potential (PET-OMat) chose its cut and starting positions, from which r²SCAN relaxed it, with its middle held. A reconstruction may have been missed.", "The remaining notes are on the crystal's structure and ground state.", "The gap in r²SCAN is typically 20 to 30% too narrow, by our tests."], "caution": "Some of these results are doubtful; see the notes after them.", "values": {"surface_energy_J_per_m2": 0.8, "ionisation_energy_eV": 3.11, "electron_affinity_eV": -1.04, "ionisation_energy_hse06_eV": 3.74, "electron_affinity_hse06_eV": -1.42, "filled_surface_states_above_valence_top_eV": 0.21, "tensile_surface_stress_averaged_over_directions_N_per_m": 0.4, "outer_atoms_move_out_from_slab_middle_A": {"Rb": 0.72}}, "structure": {"cell": {"a": 3.482, "c": 19.517}, "sites": [["Rb", "3a", 0, 0, 0], ["Y", "3b", 0, 0, 0.5], ["O", "6c", 0, 0, 0.2253]], "relaxed_in": "r²SCAN", "starting_structure": "a calculated one from the Materials Project", "slab": {"atoms": 56, "thickness_A": 20.9, "surface_cell": {"a": 6.81, "b": 6.96, "gamma": 75.2}}}, "ground_state": {"method": "r²SCAN", "program": "dft", "energy_above_hull_meV_per_atom": 0, "magnetic_order": "none"}, "notes_on_the_results": {"notes": ["Relaxing moves Rb atoms by up to 1.2 Å, so the values are of a face that has rearranged, and may no longer end as it was cut.", "The slab's lowest empty level lies 1.4 eV below the crystal's conduction band. It isn't counted as a state of the face, since it is bound by under 0.7 eV, if at all, and so probably spreads into the vacuum."]}, "run_times": {"this_property": ["The learned potential PET-OMat, first guess at the structure, which DFT may not use (4 atoms): 10 s on 4 vCPUs (Intel Xeon).", "The learned potential PET-OMat, screening and relaxations of candidate slabs, 3 runs (at most 128 atoms): from 24 s (1 face) to 81 s (13 faces) on 16 vCPUs, summing to 2.3 min.", "r²SCAN relaxation in a fixed cell (24 atoms, 15 k-points, cell with vacuum, 5 steps): 3 s on one H100 GPU.", "r²SCAN single point, 4 runs: from 3 s (4 atoms, 180 k-points) to 15 s (24 atoms, 18 k-points, cell with vacuum) on 4 vCPUs, summing to 32 s.", "r²SCAN relaxation in a fixed cell, 5 runs (cell with vacuum): from 7 s (24 atoms, 15 k-points, 4 steps) to 68 s (40 atoms, 9 k-points, 8 steps) on 16 vCPUs (Intel Xeon), summing to 2.6 min.", "r²SCAN single point, 3 runs (cell with vacuum): from 17 s (32 atoms, 18 k-points) to 24 s (56 atoms, 9 k-points) on 16 vCPUs (Intel Xeon), summing to 61 s.", "r²SCAN single point, 5 runs (cell with vacuum): from 18 s (16 atoms, 8 k-points) to 50 s (24 atoms, 24 k-points) on 4 vCPUs (Intel Xeon), summing to 3.0 min.", "r²SCAN single point with band energies, 3 runs (cell with vacuum): from 31 s (32 atoms, 18 k-points, bands at 28 k-points) to 45 s (56 atoms, 9 k-points, bands at 20 k-points) on 16 vCPUs (Intel Xeon), summing to 1.8 min.", "r²SCAN single point with band energies, 2 runs (4 atoms, bands at 1 k-point): 6 s (81 k-points) and 6 s (108 k-points) on 4 vCPUs (Intel Xeon).", "HSE06 single point with band energies (4 atoms, 81 k-points, bands at 2 k-points): 6 s on 16 vCPUs (AMD EPYC).", "HSE06 single point, 3 runs (cell with vacuum): from 19 s (16 atoms, 8 k-points) to 71 s (24 atoms, 8 k-points) on 16 vCPUs (Intel Xeon), summing to 2.4 min.", "Together these used 3.0 vCPU-hours and 3 s of an H100.", "These runs were for 3 cuts of its faces together."]}}